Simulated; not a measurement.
{"formula": "CaNbO2N", "space_group": "P2_1/c", "property": "band gap", "method": {"name": "HSE06, without phonons or spin–orbit coupling, but for the values that name the coupling", "program": "dft", "known_error": "In our tests on 150 semiconductors to which it gave 1 to 4 eV, HSE06 missed the measured gap by 0.3 eV on average, and was up to about 1 eV too narrow in ionic ones."}, "structure": {"cell": {"a": 5.52, "b": 5.644, "c": 9.576, "beta": 124.98}, "sites": [["Ca", "4e", 0.234, 0.0441, 0.7469], ["Nb", "2a", 0, 0, 0], ["Nb", "2d", 0.5, 0, 0.5], ["O", "4e", 0.2363, 0.712, 0.448], ["O", "4e", 0.3422, 0.0245, 0.2505], ["N", "4e", 0.1682, 0.2139, 0.4555]], "relaxed_in": "r²SCAN", "starting_structure": "a calculated one from the Materials Project"}, "values": {"band_gap_eV": 1.78, "gap_type": "direct", "valence_top_at": "Γ", "conduction_bottom_at": "Γ", "least_direct_gap_eV": 1.78, "band_gap_with_spin_orbit_eV": 1.77}, "measured": ["Measured on CaNbO2N (alloy, Pnma): band gap 2.1 eV (optical absorption edge).", "Measured on CaNbO2N (alloy, Pnma): band gap 2.16 eV (diffuse reflectance).", "Measured on CaNbO2N (Pnma): optical gap 1.9 eV (powder, diffuse reflectance onset)."], "ground_state": {"method": "r²SCAN", "program": "dft", "energy_above_hull_meV_per_atom": 62, "band_gap_eV": 1.0, "magnetic_order": "none"}, "notes_on_the_results": {"notes": ["The gap with spin–orbit coupling is HSE06's, less the 0.01 eV that the coupling takes from the gap in r²SCAN on this structure."]}, "run_times": {"this_property": ["HSE06 single point with band energies (20 atoms, 75 k-points, bands at 4 k-points): 47 s on 16 vCPUs (AMD EPYC).", "r²SCAN+SOC single point with band energies (20 atoms, 36 k-points, with a search for the band edges over many further k-points): 16 s on 16 vCPUs (AMD EPYC).", "Together these used 17 vCPU-minutes.", "Of these, the runs added for a study of the band edges with spin–orbit coupling (methods run: r²SCAN+SOC) used 4.3 vCPU-minutes.", "A calculation may also rest on runs that weren't added for it."]}}